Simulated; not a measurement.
{"formula": "BaMgZn2Al2", "space_group": "P-3m1", "property": "orbital make-up of the electronic states", "method": {"name": "r²SCAN, with Löwdin's projections of the states", "program": "our DFT code", "known_error": "In our tests on 61 crystals, our DFT code and VASP agreed within 0.05 eV on a centre and 1 point on a share nine times in ten, but another choice of orbitals often changes a share by 10 to 60% of itself, and typically moves a centre by 0.1 eV, or by 0.3 for an early metal's d and 0.7 for a metal's p."}, "notes": ["Our DFT code projects the states on free atoms' orbitals, made orthogonal by Löwdin's method, and our own script averages over energy, so counts and shares are approximate.", "A shell's centre is the mean energy of the middle 80% of its filled states, over all its element's atoms, and its marks are the means around their 10% and 90% points. Its count includes its share of the bonds, so a formally empty shell has one too.", "In our tests against measurement (in arXiv:1505.05245 and arXiv:2007.11150), r²SCAN put the d states of Zn and Cd 1.6 to 3.2 eV too high.", "Energies are from the Fermi level, and states are counted down to −17 eV. A shell may have gaps between its marks, so its centre is a mean and needn't be a level. Weight in a distant band can pull a mark far out, and the centre too.", "Densities of states are of both spins, and are converged to about 5%, except beside narrow peaks and in dips. Those at the Fermi level are averaged over about 0.1 eV, so beside a steep edge they take in its tail.", "The rest of the states lies in shells that aren't named, such as most elements' outer s, or in no orbital, as between the atoms. Most metals' empty p shells aren't projected on, so their neighbours' counts and shares take in part of that weight.", "The empty d shell of Ba is projected on for the shares, and not for the counts.", "The d shell of Ba is wide enough to take in part of the neighbours' states, so its weight at the Fermi level can be too high.", "These states are calculated without spin–orbit coupling, which would split Ba 5p."], "values": {"filled_shells": {"Ba 5p": {"electrons_per_atom": 6.0, "centre_eV": -13.65, "lower_mark_eV": -13.8, "upper_mark_eV": -13.4}, "Zn 3d": {"electrons_per_atom": 10.0, "centre_eV": -7.59, "lower_mark_eV": -7.8, "upper_mark_eV": -7.4}, "Al 3p": {"electrons_per_atom": 3.3, "centre_eV": -2.39, "lower_mark_eV": -6.5, "upper_mark_eV": -0.4}}, "states_at_the_fermi_level_per_eV_per_atom": 0.44, "mean_states_per_eV_per_atom_in_ranges_from_the_fermi_level": {"−1.5 to 0 eV": 0.43, "−0.3 to 0 eV": 0.48, "0 to 0.3 eV": 0.37, "0 to 1.5 eV": 0.39}, "shares_at_the_fermi_level_percent": {"Al 3p": 41, "Ba 5d": 36, "Zn 3d": 1, "the rest": 22}, "states_at_the_fermi_level_per_eV_per_atom_of_its_element": {"Ba 5d": 0.95, "Zn 3d": 0.012, "Al 3p": 0.54}}, "structure": {"cell": {"a": 4.465, "c": 7.944}, "sites": [["Ba", "1a", 0, 0, 0], ["Mg", "1b", 0, 0, 0.5], ["Zn", "2d", "1/3", "2/3", 0.3173], ["Al", "2d", "1/3", "2/3", 0.6872]], "relaxed_in": "r²SCAN", "starting_structure": "a calculated one from the Alexandria database"}, "ground_state": {"method": "r²SCAN", "program": "our DFT code", "energy_above_hull_meV_per_atom": 32, "magnetic_order": "none"}, "notes_on_the_results": {"notes": ["Within 1.5 eV of the Fermi level the density of states, per eV and atom and averaged over about 0.1 eV, is highest (0.58) at −1.45 eV. Within 1.5 eV of the Fermi level it is lowest (0.31) at +1.00 eV."]}, "run_times": {"this_property": ["Our DFT code, r²SCAN single point with density of states, 2 runs (6 atoms, 405 k-points, 2,601-point k-mesh for the density of states): 7 to 12 s each on 16 vCPUs (AMD EPYC).", "Of these, the runs added for the analysis of the shells (methods run: r²SCAN) used 1.9 vCPU-minutes.", "Of these, the runs added for the analysis of the Fermi level (methods run: r²SCAN) used 3.2 vCPU-minutes.", "A calculation may also rest on runs that weren't added for it."]}}